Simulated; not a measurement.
{"formula": "HfZrTiPd4As4", "space_group": "Pm", "property": "orbital make-up of the electronic states", "method": {"name": "r²SCAN, with Löwdin's projections of the states", "program": "our DFT code", "known_error": "In our tests on 61 crystals, our DFT code and VASP agreed within 0.05 eV on a centre and 1 point on a share nine times in ten, but another choice of orbitals often changes a share by 10 to 60% of itself, and typically moves a centre by 0.1 eV, or by 0.3 for an early metal's d and 0.7 for a metal's p."}, "notes": ["Our DFT code projects the states on free atoms' orbitals, made orthogonal by Löwdin's method, and our own script averages over energy, so counts and shares are approximate.", "A shell's centre is the mean energy of the middle 80% of its filled states, over all its element's atoms, and its marks are the means around their 10% and 90% points. Its count includes its share of the bonds, so a formally empty shell has one too.", "Energies are from the Fermi level, and states are counted down to −12 eV, or −17 for Hf 5d, Zr 4d, Ti 3d, As 4s and As 4p. A shell may have gaps between its marks, so its centre is a mean and needn't be a level. Weight in a distant band can pull a mark far out, and the centre too.", "Densities of states are of both spins, and are converged to about 5%, except beside narrow peaks and in dips. Those at the Fermi level are averaged over about 0.1 eV, so beside a steep edge they take in its tail.", "The rest of the states lies in shells that aren't named, such as most elements' outer s, or in no orbital, as between the atoms. Most metals' empty p shells aren't projected on, so their neighbours' counts and shares take in part of that weight.", "These states are calculated without spin–orbit coupling, which would split Hf 5d."], "structure": {"cell": {"a": 6.504, "b": 3.872, "c": 7.668, "beta": 90.74}, "sites": [["Hf", "1a", 0, 0, 0], ["Zr", "1b", 0.0848, 0.5, 0.3807], ["Ti", "1b", 0.5811, 0.5, 0.5091], ["Pd", "1a", 0.3968, 0, 0.253], ["Pd", "1a", 0.9048, 0, 0.6326], ["Pd", "1b", 0.1773, 0.5, 0.7536], ["Pd", "1b", 0.6891, 0.5, 0.1215], ["As", "1a", 0.3235, 0, 0.5755], ["As", "1a", 0.7895, 0, 0.3206], ["As", "1b", 0.2882, 0.5, 0.0647], ["As", "1b", 0.7578, 0.5, 0.8056]], "relaxed_in": "r²SCAN", "starting_structure": "a calculated one from the Open Quantum Materials Database"}, "values": {"filled_shells": {"Hf 5d": {"electrons_per_atom": 2.9, "centre_eV": -3.15, "lower_mark_eV": null, "upper_mark_eV": -0.8}, "Zr 4d": {"electrons_per_atom": 3.1, "centre_eV": -2.96, "lower_mark_eV": -7.6, "upper_mark_eV": -0.7}, "Ti 3d": {"electrons_per_atom": 2.9, "centre_eV": -2.2, "lower_mark_eV": -6.0, "upper_mark_eV": -0.6}, "Pd 4d": {"electrons_per_atom": 9.2, "centre_eV": -3.74, "lower_mark_eV": -5.6, "upper_mark_eV": -1.7}, "As 4s": {"electrons_per_atom": 1.6, "centre_eV": -12.0, "lower_mark_eV": -12.8, "upper_mark_eV": -7.0}, "As 4p": {"electrons_per_atom": 3.7, "centre_eV": -4.1, "lower_mark_eV": -6.3, "upper_mark_eV": -1.1}}, "states_at_the_fermi_level_per_eV_per_atom": 0.1, "mean_states_per_eV_per_atom_in_ranges_from_the_fermi_level": {"−1.5 to 0 eV": 0.51, "−0.3 to 0 eV": 0.14, "0 to 0.3 eV": 0.24, "0 to 1.5 eV": 0.59}, "shares_at_the_fermi_level_percent": {"Ti 3d": 29, "As 4p": 23, "Pd 4d": 21, "Zr 4d": 13, "Hf 5d": 10, "As 4s": 1, "the rest": 4}, "states_at_the_fermi_level_per_eV_per_atom_of_its_element": {"Hf 5d": 0.11, "Zr 4d": 0.15, "Ti 3d": 0.33, "Pd 4d": 0.06, "As 4s": 0.003, "As 4p": 0.065}}, "ground_state": {"method": "r²SCAN", "program": "our DFT code", "energy_above_hull_meV_per_atom": 6, "magnetic_order": "none"}, "notes_on_the_results": {"notes": ["Part of Hf 5d lies far down, among the s bands, which pull its lower mark down to −8.2 eV, so that isn't given as a value.", "Within 1.5 eV of the Fermi level the density of states, per eV and atom and averaged over about 0.1 eV, is highest (0.94) at +1.20 eV. Within 1.5 eV of the Fermi level it is lowest (0.096) at −0.05 eV."]}, "run_times": {"this_property": ["Our DFT code, r²SCAN single point with density of states (11 atoms, 270 k-points, 1,530-point k-mesh for the density of states): 90 s on 16 vCPUs (AMD EPYC)."]}}